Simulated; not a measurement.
{"formula": "Nb2Te3O11", "space_group": "P2_12_12", "property": "surface energy and band edges", "of": {"face": "(0 1 0)", "termination": "O, with Te at 1.24 Å beneath it as cut"}, "method": {"name": "r²SCAN on a slab, with HSE06 for the band edges that are marked so", "program": "dft", "known_error": "In our tests on ten faces, ionisation energies were on average 0.4 eV off in HSE06 and 0.8 in r²SCAN, and up to 1.1 and 1.7 too low (MgO), and seven faces' affinities 0.3 and 0.4 eV off on average, and up to 0.9 and 1.2; the surface energy is untested."}, "notes": ["The band edges are the crystal's own, and leave out the face's states in the gap.", "The cut isn't flat, but goes round some atoms.", "The cut breaks 6.4 Nb–O (2.09 Å) bonds per nm², for the two new faces together.", "The slab is bare and stoichiometric. A learned potential (PET-OMat) chose its cut and starting positions, from which r²SCAN relaxed it, with its middle held. A reconstruction may have been missed.", "The values leave out spin–orbit coupling.", "The remaining notes are on the crystal's structure and ground state.", "In a wide-gap oxide of Ti, V, Nb, Ta, Mo or W, the gap in r²SCAN is typically 0 to 15% below the measured edge of absorption, by our tests."], "caution": "Some of these results are doubtful; see the notes after them.", "structure": {"cell": {"a": 7.8, "b": 15.764, "c": 4.028}, "sites": [["Nb", "4c", 0.1284, 0.3983, 0.2523], ["Te", "2a", 0, 0, 0.1372], ["Te", "4c", 0.1902, 0.2032, 0.8587], ["O", "2b", 0, 0.5, 0.1959], ["O", "4c", 0.0819, 0.6722, 0.2114], ["O", "4c", 0.1366, 0.1148, 0.1597], ["O", "4c", 0.1461, 0.9563, 0.8063], ["O", "4c", 0.1485, 0.3933, 0.697], ["O", "4c", 0.2486, 0.782, 0.8123]], "relaxed_in": "r²SCAN", "starting_structure": "a measured one from the Crystallography Open Database", "slab": {"atoms": 64, "thickness_A": 31.5, "surface_cell": {"a": 4.03, "b": 7.8, "gamma": 90.0}}}, "values": {"surface_energy_J_per_m2": 0.76, "ionisation_energy_eV": 7.64, "electron_affinity_eV": 4.61, "ionisation_energy_hse06_eV": 8.21, "electron_affinity_hse06_eV": 4.34, "gap_at_face_eV": 2.68, "filled_surface_states_above_valence_top_eV": 0.35, "tensile_surface_stress_averaged_over_directions_N_per_m": 0.6, "outer_atoms_move_out_from_slab_middle_A": {"O": -0.09}}, "ground_state": {"method": "r²SCAN", "program": "dft", "energy_above_hull_meV_per_atom": 0, "magnetic_order": "none"}, "notes_on_the_results": {"notes": ["The surface stress isn't converged with thickness: a thinner slab gives 0.8 N/m."]}, "run_times": {"this_property": ["The learned potential PET-OMat, first guess at the structure, which DFT may not use (32 atoms): 14 s on 4 vCPUs (Intel Xeon).", "The learned potential PET-OMat, screening and relaxations of candidate slabs, 3 runs (at most 128 atoms): from 4.2 min (1 face) to 27 min (13 faces) on 16 vCPUs (AMD EPYC), summing to 39 min.", "r²SCAN relaxation in a fixed cell, 7 runs (cell with vacuum): from 24 s (32 atoms, 12 k-points, 9 steps) to 2.5 min (160 atoms, 3 k-points, 10 steps) on 16 vCPUs (AMD EPYC), summing to 10 min.", "r²SCAN single point, 8 runs (cell with vacuum): from 13 s (32 atoms, 15 k-points) to 2.1 min (160 atoms, 6 k-points) on 16 vCPUs (AMD EPYC), summing to 7.7 min.", "r²SCAN single point, 4 runs (32 atoms): from 28 s (6 k-points, cell with vacuum) to 38 s (42 k-points) on 4 vCPUs (AMD EPYC), summing to 2.3 min.", "r²SCAN single point with band energies, 3 runs (cell with vacuum): from 72 s (64 atoms, 15 k-points, bands at 26 k-points) to 5.6 min (160 atoms, 6 k-points, bands at 14 k-points) on 16 vCPUs (AMD EPYC), summing to 12 min.", "r²SCAN single point with band energies, 2 runs (32 atoms, bands at 1 k-point): 21 s (18 k-points) and 28 s (20 k-points) on 4 vCPUs (AMD EPYC).", "HSE06 single point with band energies (32 atoms, 18 k-points, bands at 2 k-points): 65 s on 16 vCPUs (Intel Xeon).", "HSE06 single point, 2 runs (cell with vacuum): 44 s (32 atoms, 6 k-points) and 2.1 min (96 atoms, 2 k-points) on 16 vCPUs (AMD EPYC).", "Together these used 19 vCPU-hours.", "These runs were for 4 cuts of its faces together."]}}